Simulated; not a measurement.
{"step": "Al(CH3)* → Al* + CH3*", "face": "η₂-CuAl(001)", "about": "Part of a network of reactions for the thermal atomic layer deposition of CuAl on itself. The slab was cut from the crystal at rev-vdW-DF2's lattice (a = 12.064, b = 4.085, c = 6.914 Å), and is 11.3 Å thick, with its lowest 70% of atoms held and Al and Cu outermost. That cell is monoclinic, with β = 124.9°. In rev-vdW-DF2 it had the lowest surface energy of 43 endings of 6 low-index faces that aren't polar, each in its smallest cell, at chemical potentials midway between those of the film's equilibria with its two neighbouring solids. In rev-vdW-DF2's tests of this slab with Cl, CO and an adatom, a finer k-mesh than the energies' moved an energy of adsorption by up to 0.02 eV (1.6%), a wider cell (where the site was the same) by 0.01 eV (1.1%), and more held layers by 0.05 eV (3.6%), where the percentages are of those energies' mean size. The film is taken to be this form of the crystal, though it may grow in another, or be amorphous.", "method": "Plane-wave PAW DFT in our DFT code. rev-vdW-DF2 made the structures and vibrations, from starts that learned potentials proposed, and r²SCAN+rVV10, optB88-vdW and RPBE are single points on those structures. optB88-vdW is close kin to rev-vdW-DF2, so their agreement shows little, and RPBE has no dispersion, so it binds large fragments too weakly. A star marks what is adsorbed. Each fragment is alone in its cell on a clean face, where a film that grows is crowded and rough. Energies are electronic, with no zero-point energy unless they say so. The slab is Al60Cu55, with its lowest 80 atoms held, in a cell of 1.23 nm² by 27.5 Å, with a dipole correction. Its k-mesh is 2×2 shifted for structures and 3×3 shifted for energies, which are extrapolated from a Gaussian smearing of 0.2 eV. Each energy had a search for lower electronic states. rev-vdW-DF2's also tested for a magnet, and the other methods have spin only where it found one. Wavenumbers are with the slab held still, so by the reduced mass the stretch of a bond to one of its atoms is too low, by up to about half where that atom is much the lighter. Reactants and products are each at their lowest found, and apart, from runs that aren't among those timed here. Atoms count as bonded within 1.22 times the sum of their covalent radii plus 0.1 Å, and hollows of different stacking aren't told apart.", "search": "The learned potential PET-MAD began 18 scans and 40 guesses with the bonds half made, and refined the lowest, which it also tried at 24 other places. Another learned potential climbed from 32 copies of the lowest tops. DFT tried 3 of the lowest paths, and a lower one may exist. Moves between sites and conformers are taken to be faster than the step. One calculator jumped between all these structures, which is the likely cause of any warning on its trajectory's energy.", "known_errors": ["Against 15 barriers of small molecules on Ru, Rh, Ir and NiAl, derived from measurements (three are those of functionals that match molecular beams, one of them RPBE), the mean absolute error was 0.41 eV (46% of the mean size) in rev-vdW-DF2, 0.50 (55%) in r²SCAN+rVV10, 0.35 (39%) in optB88-vdW and 0.16 (18%) in RPBE. On average rev-vdW-DF2 put the 7 from the gas 0.56 eV (77%) too low, the 5 splittings on the surface 0.29 eV (31%) too low and the 3 recombinations 0.28 eV (22%) too high. In rev-vdW-DF2, 29 differences between them of over 0.2 eV (0.87 on average) were 58% off, and 86% had the right sign. So rev-vdW-DF2 missed our pass mark (0.2 eV and 25%, with differences under 50% off and 85% right in sign). RPBE met it. Trends between faces are barely tested. No measured case had a halogen, a precursor or a large ligand, or was on Mo or a silicide.", "In all 26 whole reactions that were checked against tabulated enthalpies (of metal halides, carbonyls and RuO₄), all four methods put the way from the gaseous precursor to the film too far uphill, by a mean 1.6 to 1.9 eV a molecule (47% to 57% of the mean size). Their spread doesn't show this error, and how it's shared among the steps is unknown.", "A random 162 steps were searched again on PET-MAD alone, about three times as hard and from another seed. In rev-vdW-DF2 its top was over 0.1 eV lower (about 14% of a typical barrier) in 24, and that much higher in 11. Only 10 of the lower ones were converged saddles that lead to the products, and those were at most 0.5 eV lower.", "As a test of the program alone, VASP made r²SCAN+rVV10 single points on the same structures for 1099 steps of smaller fragments without spin. Its barriers differed from our DFT code's by a mean 0.004 eV (0.6% of their mean size), and by at most 0.03."], "outcome": "The top is a saddle that was converged on DFT's forces, with a negative curvature along its mode. DFT relaxations from its two sides gave the structures before and after it. Those could stop at 0.05 eV/Å, so either may be a shelf and no true minimum.", "top_above_the_reactants_eV": {"rev-vdW-DF2": 0.39, "r²SCAN+rVV10": 0.43, "optB88-vdW": 0.39, "RPBE": 0.63, "range": "0.24 eV, 52% of their mean size (0.04 eV without RPBE)"}, "reaction_energy_eV": {"rev-vdW-DF2": -0.15, "r²SCAN+rVV10": -0.12, "optB88-vdW": -0.17, "RPBE": 0.01, "range": "0.18 eV, 160% of their mean size (0.05 eV without RPBE)", "signs": "too near zero to tell"}, "rates": {"about": "By transition-state theory, at kT/h over the highest in free energy of the top and the two sides, with no tunnelling, diffusion or count of equivalent paths. Where two fragments meet, a constant is per site, and is to be multiplied by both coverages. The adsorbate's atoms vibrate harmonically on a rigid slab, with imaginary modes and those under 50 cm⁻¹ raised to that, which understates the entropy of what is loosely bound.", "°C": [200, 300, 400], "forward": {"rev-vdW-DF2_zero_point_change_to_the_top_eV": -0.01, "rev-vdW-DF2_prefactor_over_the_top_at_300_°C_per_s": "6.4e+11", "log10_rate_constant_per_s": {"rev-vdW-DF2": [7.7, 8.5, 9.0], "r²SCAN+rVV10": [7.3, 8.1, 8.7], "optB88-vdW": [7.8, 8.5, 9.0], "RPBE": [5.2, 6.3, 7.1], "range": [2.6, 2.2, 1.9], "range_without_RPBE": [0.5, 0.4, 0.3]}}, "backward": {"rev-vdW-DF2_zero_point_change_to_the_top_eV": -0.01, "rev-vdW-DF2_prefactor_over_the_top_at_300_°C_per_s": "2.5e+12", "log10_rate_constant_per_s": {"rev-vdW-DF2": [6.8, 7.8, 8.5], "r²SCAN+rVV10": [6.6, 7.7, 8.4], "optB88-vdW": [6.6, 7.6, 8.3], "RPBE": [5.9, 7.0, 7.8], "range": [0.9, 0.8, 0.7], "range_without_RPBE": [0.2, 0.2, 0.2]}}}, "in_rev-vdW-DF2": {"apart": {"Al(CH3)*": "Al to 3 Al and 1 Cu", "Al*": "Al to 3 Al and 2 Cu", "CH3*": "C to 1 Al"}, "along_the_path": {"before": {"eV_against_the_top_on_the_structures_mesh": -0.13, "parting_Al1–C2_Å": 2.13, "bonded": "Al to 3 Al and 2 Cu; C to 1 Al"}, "top": {"eV_against_the_top_on_the_structures_mesh": 0.0, "parting_Al1–C2_Å": 3.16, "bonded": "Al to 2 Al and 1 Cu; C to 1 Al"}, "after": {"eV_against_the_top_on_the_structures_mesh": -0.43, "parting_Al1–C2_Å": 4.49, "bonded": "Al to 3 Al and 2 Cu; C to 1 Al"}}, "at_the_top": {"bonds_to_the_slab_Å": {"Al1–Al(s)": [2.53, 2.54], "Al1–Cu(s)": [2.84], "C2–Al(s)": [2.01]}, "own_bonds_Å": {"C2–H3": 1.1, "C2–H4": 1.1, "C2–H5": 1.1}, "bader_charge_e": "not given, as its basins were doubtful", "work_function_eV": {"clean": 4.09, "with_it": 4.25}, "d_band_centre_of_the_bonded_atoms_when_clean_eV": -3.73, "largest_move_of_a_slab_atom_Å": 0.4, "wavenumbers_cm-1": "10i 99 124 134 191 265 449 589 624 1147 1381 1395 2903 2971 3000", "structure_Å": "Al1 0.00 0.00 1.58; C2 2.21 -2.15 2.30; H3 1.36 -2.18 3.00; H4 2.77 -1.22 2.48; H5 2.86 -3.00 2.56; Cu(s) 0.31 -0.80 -1.13; Al(s) 1.57 1.27 0.03; Al(s) -2.04 -0.44 0.14; Al(s) 1.72 -2.42 0.37"}}, "run_times": ["a search for a fragment's poses with the learned potential PET-MAD (120 atoms): 274 s on 16 vCPUs (Intel Xeon).", "a search for a step's saddles with the learned potential PET-MAD (120 atoms): 1,930 s on 16 vCPUs (AMD EPYC).", "rev-vdW-DF2 search for a saddle and its ends in our DFT code, with the learned potential PET-MAD choosing the steps, 2 runs (120 atoms): 462 to 1,181 s each on 16 vCPUs (AMD EPYC, Intel Xeon).", "rev-vdW-DF2 relaxation of a slab in our DFT code (115 atoms): 109 s on 16 vCPUs (Intel Xeon).", "rev-vdW-DF2 single point on a slab in our DFT code, with a search for lower electronic states, 3 runs (115 to 120 atoms): 61 to 696 s each on 16 vCPUs (AMD EPYC, Intel Xeon).", "r²SCAN+rVV10 single point on a slab in our DFT code, with a search for lower electronic states, 2 runs (115 to 120 atoms): 171 to 260 s each on 16 vCPUs (AMD EPYC).", "optB88-vdW single point on a slab in our DFT code, with a search for lower electronic states, 2 runs (115 to 120 atoms): 55 to 266 s each on 16 vCPUs (AMD EPYC, Intel Xeon).", "RPBE single point on a slab in our DFT code, with a search for lower electronic states, 2 runs (115 to 120 atoms): 43 to 47 s each on 16 vCPUs (AMD EPYC).", "searches for saddles and their ends with a learned potential, and not DFT (120 atoms): 42 s on one shared H100.", "rev-vdW-DF2 force constants of an adsorbate by finite differences in our DFT code (120 atoms): 542 s on 16 vCPUs (AMD EPYC)."]}